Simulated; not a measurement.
{"formula": "CrNb2O6", "space_group": "C2/m", "property": "effective masses", "method": {"name": "r²SCAN+U without spin–orbit coupling or phonons, as the bare bands' conductivity masses, averaged over each edge's carriers at 300 K", "program": "The DFT code and BoltzTraP2 26.3.1"}, "notes": ["A carrier's mass is the harmonic mean over directions.", "The distance to the next band is the least at one k-point, among the states within 0.1 eV of the edge.", "The moments are held in their order, which a real crystal may have lost at 300 K. Another order, even of nearly the same energy, can halve or double a heavy mass.", "Values are capped at 50 mₑ. A heavier mass is only rough, and the interpolation's noise can make it far too light.", "These masses can depend strongly on the U, and with the same U two codes differed by a quarter in one of our tests. Real carriers in such a crystal may hop as small polarons, which are left out.", "The remaining notes are on the crystal's structure and ground state.", "In our tests on oxides, the gap in r²SCAN with a U missed measured ones by 0.5 eV on average, and was about as often too wide as too narrow.", "r²SCAN+U can choose the wrong magnetic order, or give one to a crystal that really has none."], "caution": "Some of these results are doubtful; see the notes after them.", "values": {"electron_mass_mₑ": 2.8, "electron_masses_by_direction_mₑ": {"along b": 1.4, "at 13° from the normal to the bc plane": 4.2, "at 13° from c": 8.8}, "electron_density_of_states_mass_mₑ": 4.4, "effective_density_of_conduction_states_at_300_K_per_cm3": 2.3e+20, "distance_to_the_next_conduction_band_of_its_spin_eV": 0.2, "hole_mass_mₑ": 27, "hole_masses_by_direction_mₑ": {"along b": 13, "along a": 30, "normal to the ab plane": "over 50"}, "hole_density_of_states_mass_mₑ": 19, "effective_density_of_valence_states_at_300_K_per_cm3": 2.1e+21, "distance_to_the_next_valence_band_of_its_spin_eV": 0.86}, "structure": {"cell": {"a": 9.849, "b": 3.775, "c": 6.649, "beta": 114.81}, "sites": [["Cr", "2a", 0, 0, 0], ["Nb", "4i", 0.1835, 0, 0.6461], ["O", "4i", 0.0163, 0, 0.709], ["O", "4i", 0.3026, 0, 0.4301], ["O", "4i", 0.3483, 0, 0.9044]], "relaxed_in": "r²SCAN+U (U = 1 eV on Cr)", "starting_structure": "a calculated one from the Alexandria database"}, "ground_state": {"method": "r²SCAN+U", "program": "dft", "energy_above_hull_meV_per_atom": 60, "magnetic_order": "antiferromagnetic"}, "notes_on_the_results": {"notes": ["Holes: 12.8 mₑ along b, 30.0 along a and 650 normal to the ab plane, with a harmonic mean of 26.5. Their density-of-states mass, with all bands and valleys, is 18.9 mₑ. At the edge's own wavevector, the next band of its spin lies 0.88 eV lower. Among the states within 0.1 eV of the edge, that vertical distance falls to about 0.86 eV.", "HSE06 puts a band edge in another valley, so the masses may differ from these.", "The gap of these bands, 1.32 eV, is well under HSE06's, 2.40, but HSE06 can overstate the gaps of such compounds, so either may be the nearer.", "The magnetic cell is twice as large as the crystal's primitive cell. That folds the bands, so the next band can be the same one, brought from another wavevector.", "The remaining notes are on the crystal's structure and ground state.", "Another structure of this formula, one built by analogy with a form of CrTa₂O₆, in space group P4_2/mnm, lies 56 meV per atom below the crystal."], "on_the_method": {"known_error": "We have no test on magnets or on bands as narrow as its holes', whose masses depend strongly on the functional and the U, and whose real carriers often hop as small polarons."}}, "run_times": {"this_property": ["r²SCAN+U single point with band energies, 6 runs (18 atoms, 200 k-points, spin-polarised): from 24 s (bands at 82 k-points) to 56 s (bands at 320 k-points) on 16 vCPUs, summing to 3.8 min.", "BoltzTraP2, band interpolation and Boltzmann transport (18 atoms, 8 bands, 594 irreducible k-points): 10 s on 4 vCPUs (AMD EPYC).", "Together these used 61 vCPU-minutes."]}}